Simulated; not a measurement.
{"property": "hyperfine couplings of a paramagnetic defect, as ESR and ENDOR would see them", "host": "bixbyite Y₂O₃", "formula": "Y2O3", "defect": "N on a site of O next to a vacancy of O", "symbol": "N_O–v_O", "charge": 0, "spin_S": "1/2", "method": "Every coupling is calculated by DFT, and not measured, in the plane-wave PAW program VASP 6.6.1 (a patched build), with the tensors as in Szász, Hornos, Marsman and Gali (Phys. Rev. B 88, 075202). Each is under its method's name: the screened hybrid HSE06; DD-PBE0, an unscreened hybrid with a share of 1/ε∞ = 0.267 of exact exchange (with ε∞ from r²SCAN in our DFT code); the meta-GGA r²SCAN; or the GGA PBEsol. With less exact exchange a trapped carrier tends to spread further. The cell has 160 sites, on r²SCAN's lattice from our DFT code, with the Γ point alone, a cutoff of 400 eV and the PAW files N, O and Y_sv. The starting structure and the spin came from an earlier search over sites, shapes and spins, in r²SCAN and HSE06 in our DFT code. HSE06 relaxed it at that spin, aiming at forces under 0.05 eV/Å. Each method was then made self-consistent at that one structure and spin, from HSE06's orbitals. The contact term includes VASP's perturbative term for the core's polarisation at N and O, which VASP finds with a GGA's potential in every method. It leaves out the frozen core's polarisation at Y. The calculation is scalar-relativistic, with no spin–orbit coupling, and so has no g shift and no orbital term. It has no vibrations either. Nuclear spins, moments and abundances are from EasySpin's table, after Stone (IAEA INDC(NDS)-0658 and 0650).", "lab_check": "Couplings of a host's own d metal, or of a guest like it, with spin in its d shell are hardly checked, and may be as poor as those of other transition metals. For transition-metal guests' own nuclei, the method missed its check against 28 measured couplings: HSE06's median error in a coupling's size was 39%, with 8 within 30%. DD-PBE0's was 39%, r²SCAN's 51% and PBEsol's 48%. Even the 16 d³ and d⁵ ions of V to Fe, which have little orbital moment, were all too small in size in HSE06, by 30 to 57%. The 5 d⁷ and d⁸ ions of Co, Ni and Cu, whose orbital term is left out, were all too large, by 15 to 216%. For nuclei other than transition-metal guests' own, the method passed its check against 73 measured couplings of 45 centres: HSE06's median error in a coupling's size was 7%, with 65 within 30%. DD-PBE0's was 7%, r²SCAN's 10% and PBEsol's 19%. HSE06's median error in 16 measured quadrupole couplings' sizes was 8%, and 58 of 71 centres had the point group of their source's model. Signs weren't checked, and many of the measured values were read from abstracts or from others' tables. Another 8 measured centres have no finished calculation.", "known_error": "In tests in HSE06 on a few centres, the largest coupling of the atom with the most spin changed by up to 7% in a cell twice as large (5 centres, in SiC, AlN, Si₃N₄ and HfO₂), by up to 3% with a higher cutoff and finer grids (9 centres), and by under 1% when relaxed further (10). In the first two of those tests, weaker couplings changed by up to 11% and 6%. All of those were at the Γ point. For five more centres in smaller cells of InGaZnO₄, In₂O₃ and ZnO, three of them at a mean-value point, the higher cutoff and finer grids changed none by over 4%. In narrower gaps the spin reaches further, and the errors are larger: for Se⁺ in Si, in PBEsol, 512 sites on a mesh changed the nearest Si's coupling by about 20%, and a weaker one by over a factor of two. Each PAW file was tested on a few small radicals or free ions, against all-electron X2C in PySCF in the same functional, with the coupling's operator by our own code. Each isotope below has VASP's error in a for the worst test with s-like spin, and for the worst with pure p or d spin, whose a comes from polarisation alone, where there was such a test. Those errors are percentages of the all-electron HSE06 value, and a positive one lies on the side away from zero. With p or d spin, much of r²SCAN's and PBEsol's difference from HSE06 in a is this error in the core's treatment, so b and the atoms' spins compare the functionals more fairly. The field gradients weren't tested in that way. Quadrupole couplings of B, Zn, Ga, Ge and In may be somewhat off. Searching 61 defects again, with three times the random moves, found a lower state at 7 of their 183 stable charges (4%).", "definitions": "Couplings are for H = S·A·I, with the state's whole spin S, and include the sign of the isotope's magnetic moment. The isotropic part a is the contact term. The axial part b is half of the dipolar principal value of largest size, so an axial tensor has a + 2b along its axis and a − b across it. At g = 2, 28.0 MHz splits a line by 1 mT. Vzz is the electric field gradient's principal value of largest size, and η is |Vxx − Vyy|/|Vzz|. In the methods other than HSE06, b and Vzz are from the principal values whose axes lie nearest to HSE06's. An atom's spin is the net spin, in electrons, of all the space that is nearer to it than to any other atom, so a vacancy's is shared among its neighbours. The parts by angular momentum are those within its PAW sphere, which misses much of a diffuse orbital and can take in some of a neighbour's. Places are in Å from the defect's middle. They and the axes are in the Cartesian frame of the primitive cell below. A small v is a vacancy.", "notes": ["Spin lies in the d shell of Y. Except in high-spin d⁵ and octahedral d³, the missing orbital term can change its couplings by up to a factor of three, or even their sign."], "structure_in_HSE06": {"in_words": "One N lies on a 4-fold site of O, with 4 Y at 2.20 to 2.28 Å. A 4-fold site of O is empty, 2.83 Å from the N.", "atoms_as_element_x_y_z_spin": ["N -0.21 -0.05 1.40 0.03", "Y -1.34 -1.26 -0.04 0.12", "Y 1.06 1.49 0.36 0.17", "Y 1.34 -0.88 2.83 0.00", "Y -1.27 1.38 2.82 0.00", "Y 1.42 -1.65 -2.49 0.24", "Y -1.38 1.50 -2.48 0.20", "O 0.10 -2.76 -0.97 0.03", "O -0.24 2.84 -1.05 0.03", "O -2.63 0.38 -0.98 0.02", "O 2.71 0.41 1.39 0.00", "O 0.20 2.86 1.85 0.01", "O 0.09 0.38 4.37 0.00", "O 2.50 0.03 -3.47 0.05"]}, "spin_on_all_atoms_by_element": {"HSE06": {"N": 0.03, "O": 0.23, "Y": 0.73}, "DD-PBE0": {"N": 0.03, "O": 0.23, "Y": 0.73}, "r²SCAN": {"N": 0.03, "O": 0.24, "Y": 0.73}, "PBEsol": {"N": 0.03, "O": 0.25, "Y": 0.72}}, "isotopes": {"¹⁴N": {"I": "1", "γ/2π_MHz/T": 3.078, "Q_barn": 0.02044, "natural_abundance_percent": 99.632, "tests_on_radicals": {"with s-like spin": {"all_electron_a_in_HSE06_MHz": 127, "VASP's_error_percent": {"HSE06": 2, "r²SCAN": 13, "PBEsol": 5}}, "with pure p spin": {"all_electron_a_in_HSE06_MHz": 26.2, "VASP's_error_percent": {"HSE06": 6, "r²SCAN": 67, "PBEsol": 22}}, "VASP's_error_in_b_in_HSE06_percent": 3}}, "⁸⁹Y": {"I": "1/2", "γ/2π_MHz/T": -2.095, "natural_abundance_percent": 100.0, "tests_on_radicals": {"with pure d spin": "none", "with s-like spin": {"all_electron_a_in_HSE06_MHz": -782, "VASP's_error_percent": {"HSE06": 3, "r²SCAN": 4, "PBEsol": 3}}, "VASP's_error_in_b_in_HSE06_percent": 8}}, "¹⁷O": {"I": "5/2", "γ/2π_MHz/T": -5.774, "Q_barn": -0.0256, "natural_abundance_percent": 0.038, "tests_on_radicals": {"with s-like spin": {"all_electron_a_in_HSE06_MHz": -275, "VASP's_error_percent": {"HSE06": 3, "r²SCAN": 15, "PBEsol": 6}}, "with pure p spin": {"all_electron_a_in_HSE06_MHz": -58.8, "VASP's_error_percent": {"HSE06": 5, "r²SCAN": 69, "PBEsol": 19}}, "VASP's_error_in_b_in_HSE06_percent": 2}}}, "about_the_shells": "No symmetry was imposed on the runs. The approximate point group has those of the crystal's operations that keep the nearby atoms within 0.07 Å (0.2 Å in a flexible network, if its bonds match), and the main spins and their couplings within 15%, in HSE06 or on a mesh if one was run. Spins and tensors are averaged over it, since the supercell and its k-point often have less symmetry than the defect. Where they split like nuclei by more than that, the group found is too low. A shell is the nuclei of one element that lie about as far from the defect's middle and whose principal values match within about 5% of the largest, by symmetry or by chance. Its values are their mean, and its place, neighbours and axis are those of one of them. Only the defect's own atoms, those with the most spin and the most strongly coupled are given, and none that lies nearly as close to the defect's image in the next cell. The values are for one frozen structure, whose spin can be gathered on fewer atoms than ESR finds. A real centre that hops or tunnels between like distortions shows their average, and one on another of the host's sites may differ.", "approximate_point_group": "C1", "shells": [{"nucleus": "¹⁴N", "count": 1, "role": "the defect's own", "place_Å": "-0.21 -0.05 1.40", "from_the_nearest_atom_with_the_most_spin_Å": 4.51, "neighbours": "4 Y at 2.20 to 2.28 Å", "spin_on_each_atom": {"HSE06": 0.031, "DD-PBE0": 0.031, "r²SCAN": 0.034, "PBEsol": 0.029}, "spin_in_its_sphere_in_HSE06": {"s": 0.001, "p": 0.014}, "isotropic_a_MHz": {"HSE06": 3.54, "DD-PBE0": 3.61, "r²SCAN": 4.42, "PBEsol": 3.02}, "core's_part_of_a_in_HSE06_MHz": -0.97, "axial_b_MHz": {"HSE06": 1.18, "DD-PBE0": 1.21, "r²SCAN": 1.35, "PBEsol": 1.0}, "principal_values_in_HSE06_MHz": [5.89, 2.42, 2.3], "axis_of_b_in_HSE06": "-0.20 0.17 0.96", "quadrupole_coupling_eQVzz/h_MHz": {"HSE06": -0.61, "DD-PBE0": -0.62, "r²SCAN": -0.61, "PBEsol": -0.56}, "η_in_HSE06": 0.52}, {"nucleus": "⁸⁹Y", "count": 1, "role": "the one with the most spin in HSE06", "place_Å": "1.42 -1.65 -2.49", "neighbours": "5 O at 2.22 to 2.30 Å", "spin_on_each_atom": {"HSE06": 0.236, "DD-PBE0": 0.236, "r²SCAN": 0.233, "PBEsol": 0.223}, "spin_in_its_sphere_in_HSE06": {"s": 0.014, "p": 0.044, "d": 0.045, "f": 0.003}, "isotropic_a_MHz": {"HSE06": -71.6, "DD-PBE0": -71.8, "r²SCAN": -76.0, "PBEsol": -72.8}, "axial_b_MHz": {"HSE06": -6.57, "DD-PBE0": -6.63, "r²SCAN": -7.41, "PBEsol": -6.21}, "principal_values_in_HSE06_MHz": [-84.7, -65.6, -64.4], "axis_of_b_in_HSE06": "-0.50 0.75 0.42"}, {"nucleus": "⁸⁹Y", "count": 1, "place_Å": "-1.38 1.50 -2.48", "from_the_nearest_atom_with_the_most_spin_Å": 4.21, "neighbours": "5 O at 2.18 to 2.27 Å", "spin_on_each_atom": {"HSE06": 0.2, "DD-PBE0": 0.2, "r²SCAN": 0.197, "PBEsol": 0.19}, "spin_in_its_sphere_in_HSE06": {"s": 0.011, "p": 0.04, "d": 0.04, "f": 0.003}, "isotropic_a_MHz": {"HSE06": -54.8, "DD-PBE0": -54.8, "r²SCAN": -57.7, "PBEsol": -57.7}, "axial_b_MHz": {"HSE06": -5.85, "DD-PBE0": -5.9, "r²SCAN": -6.68, "PBEsol": -5.54}, "principal_values_in_HSE06_MHz": [-66.5, -49.2, -48.8], "axis_of_b_in_HSE06": "0.69 -0.66 0.29"}, {"nucleus": "⁸⁹Y", "count": 1, "place_Å": "1.06 1.49 0.36", "from_the_nearest_atom_with_the_most_spin_Å": 4.25, "neighbours": "4 O at 2.20 to 2.34 Å and 1 N at 2.25 Å", "spin_on_each_atom": {"HSE06": 0.165, "DD-PBE0": 0.165, "r²SCAN": 0.164, "PBEsol": 0.165}, "spin_in_its_sphere_in_HSE06": {"s": 0.007, "p": 0.023, "d": 0.041, "f": 0.002}, "isotropic_a_MHz": {"HSE06": -35.9, "DD-PBE0": -35.7, "r²SCAN": -38.7, "PBEsol": -41.5}, "axial_b_MHz": {"HSE06": -3.36, "DD-PBE0": -3.39, "r²SCAN": -3.87, "PBEsol": -3.25}, "principal_values_in_HSE06_MHz": [-42.7, -32.8, -32.3], "axis_of_b_in_HSE06": "0.05 0.57 0.82"}, {"nucleus": "⁸⁹Y", "count": 1, "place_Å": "-1.34 -1.26 -0.04", "from_the_nearest_atom_with_the_most_spin_Å": 3.71, "neighbours": "4 O at 2.19 to 2.38 Å and 1 N at 2.20 Å", "spin_on_each_atom": {"HSE06": 0.116, "DD-PBE0": 0.116, "r²SCAN": 0.113, "PBEsol": 0.114}, "spin_in_its_sphere_in_HSE06": {"s": 0.003, "p": 0.022, "d": 0.027, "f": 0.003}, "isotropic_a_MHz": {"HSE06": -15.1, "DD-PBE0": -15.1, "r²SCAN": -14.6, "PBEsol": -16.9}, "axial_b_MHz": {"HSE06": -3.6, "DD-PBE0": -3.61, "r²SCAN": -4.06, "PBEsol": -3.58}, "principal_values_in_HSE06_MHz": [-22.3, -11.6, -11.4], "axis_of_b_in_HSE06": "-0.46 -0.45 0.77"}, {"nucleus": "¹⁷O", "count": 1, "place_Å": "2.50 0.03 -3.47", "from_the_nearest_atom_with_the_most_spin_Å": 2.22, "neighbours": "4 Y at 2.22 to 2.35 Å", "spin_on_each_atom": {"HSE06": 0.053, "DD-PBE0": 0.053, "r²SCAN": 0.053, "PBEsol": 0.052}, "spin_in_its_sphere_in_HSE06": {"s": 0.002, "p": 0.014}, "isotropic_a_MHz": {"HSE06": -13.0, "DD-PBE0": -13.1, "r²SCAN": -14.9, "PBEsol": -12.6}, "core's_part_of_a_in_HSE06_MHz": 2.2, "axial_b_MHz": {"HSE06": -3.14, "DD-PBE0": -3.17, "r²SCAN": -3.6, "PBEsol": -2.92}, "principal_values_in_HSE06_MHz": [-19.2, -10.1, -9.56], "axis_of_b_in_HSE06": "0.69 -0.43 -0.58", "quadrupole_coupling_eQVzz/h_MHz": {"HSE06": 0.78, "DD-PBE0": 0.8, "r²SCAN": 0.87, "PBEsol": 0.77}, "η_in_HSE06": 0.72}, {"nucleus": "¹⁷O", "count": 1, "place_Å": "-2.79 2.81 -3.50", "from_the_nearest_atom_with_the_most_spin_Å": 6.21, "neighbours": "4 Y at 2.18 to 2.35 Å", "spin_on_each_atom": {"HSE06": 0.01, "DD-PBE0": 0.01, "r²SCAN": 0.011, "PBEsol": 0.011}, "spin_in_its_sphere_in_HSE06": {"s": 0.001, "p": 0.006}, "isotropic_a_MHz": {"HSE06": -9.26, "DD-PBE0": -9.17, "r²SCAN": -10.2, "PBEsol": -10.4}, "core's_part_of_a_in_HSE06_MHz": 0.95, "axial_b_MHz": {"HSE06": -1.4, "DD-PBE0": -1.39, "r²SCAN": -1.53, "PBEsol": -1.39}, "principal_values_in_HSE06_MHz": [-12.1, -7.87, -7.85], "axis_of_b_in_HSE06": "0.53 -0.53 0.66", "quadrupole_coupling_eQVzz/h_MHz": {"HSE06": -0.79, "DD-PBE0": -0.79, "r²SCAN": -0.86, "PBEsol": -0.77}, "η_in_HSE06": 0.49}, {"nucleus": "¹⁷O", "count": 1, "place_Å": "2.64 -2.84 -3.93", "from_the_nearest_atom_with_the_most_spin_Å": 2.23, "neighbours": "4 Y at 2.23 to 2.30 Å", "spin_on_each_atom": {"HSE06": 0.01, "DD-PBE0": 0.01, "r²SCAN": 0.011, "PBEsol": 0.011}, "spin_in_its_sphere_in_HSE06": {"s": 0.001, "p": 0.007}, "isotropic_a_MHz": {"HSE06": -7.79, "DD-PBE0": -7.74, "r²SCAN": -8.6, "PBEsol": -8.58}, "core's_part_of_a_in_HSE06_MHz": 1.13, "axial_b_MHz": {"HSE06": -1.57, "DD-PBE0": -1.56, "r²SCAN": -1.72, "PBEsol": -1.6}, "principal_values_in_HSE06_MHz": [-10.9, -6.24, -6.2], "axis_of_b_in_HSE06": "-0.61 0.35 0.71", "quadrupole_coupling_eQVzz/h_MHz": {"HSE06": -0.79, "DD-PBE0": -0.8, "r²SCAN": -0.86, "PBEsol": -0.76}, "η_in_HSE06": 0.46}], "agreement_between_methods": {"about": "Each is against HSE06. The overlap is 1 − Σ|s − s′|/Σ(|s| + |s′|) over all atoms, and is 1 where their spins are the same. The counts and the mean are over the shells above that have a principal value of 5 MHz or more in HSE06, and the mean is of the changes' sizes, in the principal value whose axis lies nearest to that of HSE06's largest. DD-PBE0 has nearly HSE06's share of exact exchange in this host, so their agreement is little test.", "DD-PBE0": {"overlap_of_the_atoms'_spins": 1.0, "shells_with_the_same_sign_of_a": "8 of 8", "same_strongest_shell": true, "mean_change_in_the_largest_principal_value_percent": 1}, "r²SCAN": {"overlap_of_the_atoms'_spins": 0.99, "shells_with_the_same_sign_of_a": "8 of 8", "same_strongest_shell": true, "mean_change_in_the_largest_principal_value_percent": 10}, "PBEsol": {"overlap_of_the_atoms'_spins": 0.97, "shells_with_the_same_sign_of_a": "8 of 8", "same_strongest_shell": true, "mean_change_in_the_largest_principal_value_percent": 8}}, "host_crystal": {"space_group": "Ia-3", "primitive_cell_Å": ["5.3045 5.3045 5.3045", "5.3045 -5.3045 -5.3045", "-5.3045 5.3045 -5.3045"], "supercell_matrix": [[-1, 1, 0], [0, -1, 1], [1, 2, 1]], "nearest_image_Å": 15}, "run_times": ["a rough start in PBEsol or PBEsol+U, an HSE06 relaxation, and the couplings in HSE06 and then in the three other methods, in VASP (159 atoms): 5,300 s on 32 vCPUs (AMD EPYC)."]}